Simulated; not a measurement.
{"formula": "C4H9N4Sb", "space_group": "P-1", "property": "Bader charges", "method": {"name": "r²SCAN+rVV10, with Bader's analysis of the density", "program": "our DFT code", "known_error": "In our tests on over 100 crystals, our DFT code's and VASP's mean charges of an element differed by 0.01 e in the median, and by about 0.3 e at most, in perchlorates, where our DFT code's match a calculation with all the electrons."}, "notes": ["Sites are numbered by element in the order of the structure's list, and are given only where an element's atoms differ by 0.05 e or more.", "A Bader charge is not an oxidation state: in a salt it's usually smaller, and in an alloy it also counts how the atoms share the space.", "Our own script averages the atoms' charges, and gives any maximum of the density on a bond between two like atoms of a non-metal or metalloid to those atoms.", "The values leave out spin–orbit coupling.", "The remaining notes are on the crystal's structure and ground state.", "r²SCAN makes azides too stable beside N₂. So an azide can seem stable though the real one would release energy by giving off N₂.", "In a crystal of molecules, the gap in r²SCAN+rVV10 was typically 35 to 45% narrower than by G₀W₀ in our tests."], "values": {"mean_charges_e": {"Sb": 1.66, "C": 0.09, "N": -0.53, "H": 0.01}, "charges_of_unlike_sites_e": {"C1": -0.03, "C2": 0.43, "C3": -0.04, "C4": -0.02, "N1": -0.43, "N2": -1.42, "N3": -0.22, "N4": -0.05}, "mean_basin_volumes_Å3": {"Sb": 26.0, "C": 8.6, "N": 14.3, "H": 7.0}}, "structure": {"cell": {"a": 6.589, "b": 6.842, "c": 8.566, "alpha": 98.18, "beta": 97.39, "gamma": 102.18}, "sites": [["Sb", "2i", 0.1426, 0.3401, 0.0063], ["C", "2i", 0.0663, 0.7777, 0.3929], ["C", "2i", 0.2201, 0.7164, 0.2865], ["C", "2i", 0.3461, 0.585, 0.3679], ["C", "2i", 0.3708, 0.9056, 0.2572], ["N", "2i", 0.0613, 0.8605, 0.8652], ["N", "2i", 0.1009, 0.5987, 0.1334], ["N", "2i", 0.2012, 0.7808, 0.8328], ["N", "2i", 0.3308, 0.6995, 0.8041], ["H", "2i", -0.0232, 0.875, 0.3378], ["H", "2i", 0.0437, 0.3569, 0.5877], ["H", "2i", 0.151, 0.8635, 0.5087], ["H", "2i", 0.2429, 0.4436, 0.3833], ["H", "2i", 0.284, 1.0041, 0.2015], ["H", "2i", 0.4268, 0.6651, 0.4863], ["H", "2i", 0.4655, 0.5475, 0.299], ["H", "2i", 0.4655, 0.9939, 0.3689], ["H", "2i", 0.4771, 0.8621, 0.1777]], "relaxed_in": "r²SCAN+rVV10", "starting_structure": "a measured one from the Crystallography Open Database"}, "ground_state": {"method": "r²SCAN+rVV10", "program": "our DFT code", "energy_above_hull_meV_per_atom": 255, "magnetic_order": "none"}, "notes_on_the_results": {"notes": ["The basins leave out 2% of the cell, where the density is under 0.001 electrons per bohr³.", "The remaining notes are on the crystal's structure and ground state.", "Its volume ends 6% smaller than in the measured structure from which it began. The calculation leaves out thermal and zero-point expansion."]}, "run_times": {"this_property": ["Our DFT code, r²SCAN+rVV10 single point with Bader charges (36 atoms, 120 k-points): 23 s on 16 vCPUs (AMD EPYC)."]}}